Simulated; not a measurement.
{"formula": "ZnMoN2", "space_group": "P6_3mc", "property": "lattice thermal conductivity", "of": {"temperature_K": 600}, "method": {"name": "the phonons' Boltzmann equation with three-phonon, four-phonon and isotope scattering but none by electrons, and wave-like tunnelling between branches, on forces from r²SCAN", "program": "The DFT code, phono3py 4.13 and FourPhonon 1.3, with our own scripts for the force constants", "known_error": "In our test of r²SCAN near 300 K on 44 crystals that are bonded in three dimensions, it lay typically 13% above single crystals' measured values and 50% above polycrystals', and one in ten was off by a factor of 2. None of those was a metal or a magnet, or held hydrogen."}, "notes": ["The crystal is taken as perfectly ordered, and any mixing of its elements on one kind of site, as in a solid solution, would usually lower the conductivity, and greatly if their masses differ widely.", "The conductivity is a mean over directions, for the perfect lattice as it is at 0 K, whether or not that survives to this temperature.", "The force constants were fitted to the forces in 108 randomly displaced supercells, without the long-range forces of Born charges, for which the crystal's gap in r²SCAN is too narrow.", "The strongest bonds set the cubic forces' share, which says little of a loosely held atom.", "The carriers' medians are weighted by the heat that each mode carries, and that of the free path needn't be the product of the other two. These medians follow whichever modes still carry the heat, so more scattering can raise them.", "Branches are counted from the lowest at each wavevector.", "The phonons' mesh has 1,445 wavevectors, and a listed mode's share of the heat is that of all its equivalent wavevectors together. The modes nearest Γ also stand for the longer waves that the mesh misses, so their shares, and those of the lowest frequencies, depend on the mesh. The four-phonon rates are sampled at random, so the lifetime and share of a mode that is scattered mostly that way can be far off.", "Tunnelling between branches is in the conductivity, and is left out of the shares of the heat and of the medians.", "The grains' walls are taken to scatter every phonon. The values by axis within one grain have the bulk crystal's tunnelling.", "As calculated, the crystal has no gap, or one of under 0.1 eV. Heat that electrons carry, which is most of a good metal's, is left out, and so is their scattering of phonons.", "The heat capacity and the diffusivity too are the vibrations' alone.", "Wavevectors q are in the reciprocal axes of the conventional cell."], "caution": "Some of these results are doubtful; see the notes after them.", "structure": {"cell": {"a": 2.915, "c": 11.409}, "sites": [["Zn", "2b", "1/3", "2/3", 0], ["Mo", "2b", "1/3", "2/3", 0.2294], ["N", "2b", "1/3", "2/3", 0.6125], ["N", "2b", "1/3", "2/3", 0.8355]], "relaxed_in": "r²SCAN", "starting_structure": "a calculated one from the Materials Project"}, "values": {"conductivity_W_per_m_K": 9.7, "conductivity_by_axis_W_per_m_K": {"a": 11, "b": 11, "c": 6.5}, "isotopically_pure_conductivity_W_per_m_K": 10, "conductivity_in_100_nm_grains_W_per_m_K": 8.0, "conductivity_by_axis_within_one_100_nm_grain_W_per_m_K": {"a": 9.6, "b": 9.6, "c": 4.8}, "frequency_below_which_heat_is_carried_in_100_nm_grains_cm-1": {"50%": 168, "90%": 287}, "percent_of_heat_by_the_lowest_three_branches_in_100_nm_grains": 24, "lattice_thermal_diffusivity_mm2_per_s": 2.7, "isochoric_heat_capacity_MJ_per_m3_K": 3.59, "heat_carriers": {"median_free_path_nm": 11, "median_speed_km_per_s": 4.0, "median_lifetime_ps": 2.2, "percent_of_heat_capacity_that_carries_half_the_heat": 3.5}, "frequency_below_which_heat_is_carried_cm-1": {"50%": 157, "90%": 272}, "percent_of_heat_by_frequency_cm-1": {"0 to 50": 13, "50 to 100": 14, "100 to 150": 20, "150 to 200": 22, "200 to 250": 14, "250 to 300": 11, "300 to 350": 4, "over 350": 3}, "percent_of_heat_by_branch": {"1": 9, "2": 10, "3": 11, "4": 5, "5": 6, "6": 7, "7 to 24": 51}, "modes_that_carry_the_most_heat": [{"branch": 1, "at": "q = (1/17, 0, 0)", "equivalent_wavevectors": 6, "frequency_cm-1": 25, "speed_km_per_s": 3.4, "lifetime_ps": 55, "percent_of_heat": 2.7}, {"branch": 2, "at": "q = (1/17, 0, 1/5)", "equivalent_wavevectors": 12, "frequency_cm-1": 49, "speed_km_per_s": 4.8, "lifetime_ps": 16, "percent_of_heat": 2.5}, {"branch": 2, "at": "q = (1/17, 0, 0)", "equivalent_wavevectors": 6, "frequency_cm-1": 34, "speed_km_per_s": 4.1, "lifetime_ps": 32, "percent_of_heat": 2.3}, {"branch": 1, "at": "q = (1/17, 0, 1/5)", "equivalent_wavevectors": 12, "frequency_cm-1": 38, "speed_km_per_s": 3.8, "lifetime_ps": 21, "percent_of_heat": 2.0}, {"branch": 4, "at": "q = (1/17, 0, 1/5)", "equivalent_wavevectors": 12, "frequency_cm-1": 67, "speed_km_per_s": 6.4, "lifetime_ps": 6.2, "percent_of_heat": 1.8}, {"branch": 2, "at": "q = (1/17, 1/17, 1/5)", "equivalent_wavevectors": 12, "frequency_cm-1": 63, "speed_km_per_s": 5.2, "lifetime_ps": 9.7, "percent_of_heat": 1.4}, {"branch": 5, "at": "q = (0, 0, 1/5)", "equivalent_wavevectors": 2, "frequency_cm-1": 55, "speed_km_per_s": 9.3, "lifetime_ps": 14, "percent_of_heat": 1.4}, {"branch": 3, "at": "q = (1/17, 0, 0)", "equivalent_wavevectors": 6, "frequency_cm-1": 57, "speed_km_per_s": 6.4, "lifetime_ps": 7.3, "percent_of_heat": 1.3}], "heat_capacity_weighted_anharmonic_linewidth_percent_of_frequency": 2.7, "cubic_forces_at_classical_thermal_displacements_percent_of_harmonic": 16, "four_phonon_percent_of_heat_carrying_phonons_scattering": 16, "tunnelling_percent_of_conductivity": 3}, "ground_state": {"method": "r²SCAN", "program": "dft", "energy_above_hull_meV_per_atom": 8, "magnetic_order": "none"}, "notes_on_the_results": {"notes": ["The conductivity would be 21% higher without four-phonon scattering, and 7% lower in the relaxation-time approximation.", "Our own correction for the longest sound waves, which phono3py's mesh samples poorly, gives 6% of the conductivity.", "Tunnelling isn't calculated again for the mean values without four-phonon scattering, with one isotope of each element and in grains, but is held at 0.26 W/(m K).", "By the fitted force constants, the lowest optical mode at Γ is 56 cm⁻¹, moving the atoms mostly perpendicular to c, with 60% of its kinetic energy on Zn and 30% on Mo; and the lowest mode of the waves that double the cell, at A, is 40 cm⁻¹, moving the atoms mostly perpendicular to c, with 45% of its kinetic energy on Zn, 43% on Mo and 12% on N. Under 40 cm⁻¹ the fit can be off by tens of cm⁻¹, and can hide a weak instability.", "A separate calculation of its harmonic spectrum, by frozen waves, found no imaginary mode at its own wavevectors.", "The remaining notes are on the crystal's structure and ground state.", "In r²SCAN, a gap as narrow as this crystal's is often half the real one, or less."]}, "run_times": {"this_property": ["Drawing of randomly displaced supercells: 1 s on 4 vCPUs (AMD EPYC).", "r²SCAN single point, 112 runs: from 8 s (24 atoms, 75 k-points) to 47 s (40 atoms, 105 k-points) on 16 vCPUs (AMD EPYC), summing to 38 min.", "phono3py and FourPhonon, phonon Boltzmann transport with three-phonon scattering and randomly sampled four-phonon processes, after a fit of force constants to given forces (8 atoms, 1,445 three-phonon q-points): 4.9 min on 16 vCPUs (Intel Xeon).", "Together these used 11 vCPU-hours."]}}